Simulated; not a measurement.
{"property": "migration barrier of a dopant or an impurity", "host": "La2O3", "host_structure": "hexagonal", "guest": "Sb", "defect": "interstitial Sb", "charge": -1, "unpaired_electrons": 0, "choice_of_charge": "A rough first look in r²SCAN tried the charges +5, +3, +1 and −1. This one was taken as the lowest of those over part of the gap. It needn't be the stable one at a given Fermi level.", "definition": "The highest point of the lowest path that was found on which the guest can travel without end in at least one direction, counted from the defect's lowest form (a form is a relaxed local minimum), at a fixed charge and spin. As for diffusion in equilibrium, the path needn't pass through that form, though a guest that starts there has to get out of it first. The guest may take a host atom's site while that atom stays beside it (within 3.3 Å for the lowest form, unless the path has a lower one, and about 4.7 Å on the way, or 0.3 Å more in the larger cell). It leaves out the energy to form the defect, and any trapping at others.", "method": "Plane-wave PAW DFT in our DFT code, on the host's r²SCAN lattice, with the supercell fixed and all atoms free. Forms were relaxed from many starts and joined by climbing-image elastic bands, in r²SCAN at 420 eV, in 90 sites with one mean-value k-point. The search then went on from its low forms and hops in 240 sites with the Γ point. In all it took 68 relaxations and 40 bands in r²SCAN. r²SCAN's barrier is from single points on the deciding structures, at 520 eV with one mean-value k-point. HSE06's adds to each of those the change from r²SCAN to HSE06 in the 90-site cell, where both relaxed the forms and the bands. HSE06 had no search of its own. The barrier has no spin polarisation. Single points at 420 eV, with the searches' k-points, then tested the lowest form and the highest saddle against r²SCAN's triplet and, if that lay under 2.5 eV above, against a start with opposite spins. Warnings about magnetism can come from those. A charged cell has a uniform background, and no correction, which would nearly cancel in a barrier. There is no zero-point, thermal, spin–orbit or added dispersion term.", "known_errors": "Against measured barriers of interstitials, r²SCAN missed 13 in covalent semiconductors, mostly silicon, by 0.11 eV on average (at worst 0.75 too low); 5 of H, Li and He in TiO₂, SnO₂ and In₂O₃ by 0.42 eV on average (at worst 1.15 too low); and 10 loosely measured ones, most in nitrides, by 0.43 eV on average (at worst 1.15 too low). HSE06 did about as well. None was of a halogen or in HfO₂, ZrO₂ or Al₂O₃, and a measured barrier can include trapping or be along a harder direction. The search can miss a lower form or path. A second one, with other random starts and twice the effort, moved 3 of 97 barriers by over 0.1 eV. VASP, on the same structures, came within 0.02 eV of 18 r²SCAN barriers of closed-shell defects in hosts with a gap, on average, and 0.11 at worst.", "migration_barrier_eV": {"r2SCAN": 0.23, "HSE06": 0.16}, "r2SCAN_barrier_is_for_travel": "within the (0 0 1) plane", "directions": {"about": "These are r²SCAN's as relaxed, and those by extent count from form A. Directions and planes are in the conventional cell, and stand for their equivalents, which together may span more dimensions than one path does. All but the lowest had a lighter search, and so are upper bounds.", "r2SCAN_barriers_by_extent_of_travel_eV": {"within the (0 0 1) plane": 0.23, "in all three dimensions": 1.57}}, "path": {"about": "Structures and energies here are r²SCAN's as relaxed, before the final single points, and energies count from form A. A letter stands for all of a form's copies by symmetry, and a hop may be taken either way. Up to five of the lowest forms are listed, with those on the path. Other atoms than those named may lie well off their sites.", "forms": {"A": {"r2SCAN_energy_eV": 0.0, "is": "Sb between the sites. Nearest to the guest are 2 O at 2.29 to 2.30 Å and 2 La at 2.82 Å."}, "B": {"r2SCAN_energy_eV": 0.35, "is": "Sb between the sites. Nearest to the guest are 2 O at 2.30 Å."}, "C": {"r2SCAN_energy_eV": 0.35, "is": "Sb between the sites. Nearest to the guest are 2 O at 2.31 to 2.34 Å."}, "D": {"r2SCAN_energy_eV": 0.52, "is": "Sb between the sites, with a displaced O atom 2.1 Å from it. Nearest to the guest are 1 O at 2.09 Å."}, "E": {"r2SCAN_energy_eV": 0.53, "is": "Sb on a site of O, with a displaced O atom 2.0 Å from it. Nearest to the guest are 1 O at 2.00 Å."}}, "hops": [{"hop": 1, "between": ["A", "A"], "largest_moves": "Sb by 2.0 Å", "r2SCAN_energies_along_it_eV": [0.0, 0.11, 0.12, 0.23, 0.15, 0.1, 0.09, 0.0], "is_the_highest": true}], "a_sequence_of_hops_that_repeats": [1], "at_the_highest_saddle": "Nearest to the guest are 1 O at 2.05 Å."}, "r2SCAN_as_relaxed_by_sites_in_the_supercell_eV": {"90": 0.34, "240": 0.23, "90, for the larger cell's form and saddle": 0.34}, "structures": {"about": "The cells are the host's r²SCAN ones. The atoms are those within 4.5 Å of the guest, in Å from it, as r²SCAN relaxed them. The saddle needn't lie beside the lowest form.", "space_group": "P-3m1 (164)", "conventional_cell_ang": [[3.936, 0.0, 0.0], [-1.968, 3.408, 0.0], [0.0, 0.0, 6.124]], "supercell_ang": [[15.743, 0.0, 0.0], [-7.872, 13.634, 0.0], [0.0, 0.0, 18.372]], "lowest_form": ["Sb 0.00 0.00 0.00", "O -0.90 0.52 2.04", "O 0.90 -0.52 -2.05", "La 1.37 -0.79 2.33", "La -1.37 0.79 -2.34", "O -1.18 2.88 -1.08", "O 3.08 0.42 1.07", "O -3.08 -0.42 -1.08", "O 1.18 -2.88 1.07", "La -2.98 -0.54 1.45", "La -1.03 2.85 1.45", "La 2.98 0.53 -1.45", "La 1.03 -2.85 -1.45", "O 1.38 1.83 3.27", "O -0.89 -2.11 3.27", "O 0.89 2.11 -3.27", "O -1.38 -1.83 -3.27", "O 0.94 3.93 0.87", "O 2.94 2.77 -0.88", "O -2.93 -2.78 0.87", "O -0.93 -3.93 -0.88", "La 2.92 2.76 1.57", "La 0.93 3.91 -1.58", "La -0.93 -3.91 1.57", "La -2.92 -2.76 -1.58"], "highest_saddle": ["Sb 0.00 0.00 0.00", "O 0.63 0.36 -1.91", "La 1.08 0.62 2.60", "La 0.76 -2.17 -1.84", "La -1.50 1.74 -1.84", "O 0.80 -1.84 2.39", "O -1.20 1.61 2.39", "La 2.68 1.55 -1.17", "O -1.14 -3.09 -0.70", "O -3.25 0.56 -0.70", "O 2.76 1.59 1.26", "O -1.64 -0.95 -3.03", "La -1.23 -2.94 1.82", "La -3.16 0.40 1.82", "La -3.13 -1.81 -1.29", "O -3.19 -1.84 1.11", "O 2.52 -3.01 -0.58", "O -1.35 3.69 -0.58", "O -1.64 -0.94 3.54", "O 2.95 -1.00 -2.89", "O 0.61 3.05 -2.89", "La 0.66 0.38 -4.32", "La 2.71 -3.01 1.87", "La -1.25 3.86 1.87"]}, "warnings_in_any_run_including_those_set_aside": {"cutoff_below_recommended": "The cutoff of 420 eV is below the recommended 500 eV.", "neb_end_point": "The last end point is at least 0.485 eV higher than another geometry on the same side of the energy maximum, so the barrier from this end point is underestimated.", "lost_moment": "An atom or the cell lost its initial magnetic moment."}, "run_times": ["a first look at one charge, with several r²SCAN relaxations side by side, in our DFT code (91 atoms): 405 s on 16 vCPUs (AMD EPYC).", "a stretch of the search, which is many r²SCAN relaxations and elastic bands, in our DFT code, 3 runs (91 to 241 atoms): 1,071 to 6,676 s each on 16 vCPUs (AMD EPYC).", "r²SCAN single point, in our DFT code, 2 runs (91 atoms): 33 to 47 s each on 16 vCPUs (AMD EPYC).", "r²SCAN single point, at the higher cutoff and on the finer mesh, in our DFT code, 2 runs (241 atoms): 153 to 168 s each on 16 vCPUs (AMD EPYC).", "relaxations in r²SCAN and then in HSE06, in our DFT code (91 atoms): 143 s on 16 vCPUs (AMD EPYC).", "elastic bands in r²SCAN and then in HSE06, with their ends' relaxations, in our DFT code (91 atoms): 779 s on 16 vCPUs (AMD EPYC).", "HSE06 single point, in our DFT code (91 atoms): 88 s on 16 vCPUs (AMD EPYC).", "r²SCAN single points that test a closed shell against spin-polarised states, in our DFT code (241 atoms): 1,089 s on 16 vCPUs (AMD EPYC).", "r²SCAN and HSE06 single points that test a closed shell against spin-polarised states, in our DFT code, 2 runs (91 atoms): 602 to 670 s each on 16 vCPUs (AMD EPYC)."]}